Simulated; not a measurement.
{"formula": "Ti4Mo2In3C3", "space_group": "C2/c", "property": "relaxed structure and formation energy", "method": {"name": "r²SCAN", "program": "dft", "known_error": "On alloys and other crystals with few anions or none in our tests, it missed measured formation enthalpies by 0.05 eV per atom and volumes by 1.5% on average. Its competing phases and elements may have used any of our builds. Put on one zero, their energies agreed within 0.13 meV per atom in nine of ten, but about one magnetic run in fifty ended in another state."}, "notes": ["A learned potential took the relaxation's first steps, and DFT finished it. No distortion of lower symmetry was looked for, except any that an order of spins or orbitals brings, so the crystal may be unstable against one.", "The hull is built from a list of measured and predicted phases of these elements, in the same method. Most of those were relaxed by a learned potential and then loosely by DFT, which in a few left the potential's cell as it was.", "In our tests the cohesive energies of 22 transition metals missed by 0.4 eV per atom on average, and a compound carries its elements' errors in proportion.", "The states at the Fermi level are averaged over about 0.1 eV.", "A label such as Ti1 counts that element's sites, in the structure's order.", "The formation energy is relative to ω-Ti (lower in r²SCAN than its usual form), bcc Mo, tetragonal In and graphite.", "Our list of phases has no other structure of this formula, so none was compared."], "values": {"formation_energy_eV_per_atom": -0.589, "energy_above_hull_meV_per_atom": 31, "cohesive_energy_eV_per_atom": 5.59, "band_gap_eV": 0.0, "states_at_fermi_level_per_eV_per_atom": 0.4, "unenhanced_sommerfeld_coefficient_mJ_per_K2_per_mol_of_atoms": 0.95, "density_g_per_cm3": 7.19, "volume_Å3_per_atom": 14.7, "magnetic_order": "none", "dimensions_of_bonding": 3, "is_polar": false, "nearest_neighbours_Å": {"Mo–C": 2.07, "Ti–C": 2.11, "Ti–In": 2.97}, "neighbours": {"Ti1 and Ti2": "3 C at 2.11 to 2.15 Å, 4 Mo at 2.87 to 3.14 Å, 5 Ti at 2.91 to 3.14 Å and 3 In at 2.97 to 2.99 Å", "Mo": "3 C (1 at 2.07 and 2 at 2.12 Å), 1 Mo at 2.86 Å, 8 Ti at 2.87 to 3.14 Å and 3 In (2 at 2.99 and 1 at 3.01 Å)", "In1 and In2": "4 Ti at 2.97 to 2.99 Å, 2 Mo at 2.99 to 3.01 Å and 6 In at 3.03 to 3.15 Å [anticuboctahedron]", "C1": "2 Mo at 2.07 Å and 4 Ti (2 at 2.14 and 2 at 2.15 Å) [CMo₂Ti₄ octahedron, angles 86 to 94°]", "C2": "4 Ti (2 at 2.11, 1 at 2.13 and 1 at 2.14 Å) and 2 Mo at 2.12 Å [CTi₄Mo₂ octahedron, angles 85 to 95°]"}, "lowest_mixture_of_other_formulas": [{"formula": "Ti3InC2", "space_group": "P6_3/mmc", "share_of_atoms": 0.6, "formation_energy_eV_per_atom": -0.887, "structure_is_by_analogy": true}, {"formula": "MoIn4", "space_group": "Im-3m", "share_of_atoms": 0.188, "formation_energy_eV_per_atom": -0.06, "structure_is_from": "Alexandria"}, {"formula": "Mo", "share_of_atoms": 0.113}, {"formula": "Ti2MoC3", "space_group": "P6_3/mmc", "share_of_atoms": 0.1, "formation_energy_eV_per_atom": -0.761, "structure_is_from": "our own calculations"}], "energy_above_that_mixture_meV_per_atom": 31}, "structure": {"cell": {"a": 9.298, "b": 5.387, "c": 14.42, "beta": 102.36}, "sites": [["Ti", "8f", 0.11, 0.0806, 0.0822], ["Ti", "8f", 0.2216, 0.0856, 0.4178], ["Mo", "8f", 0.0605, 0.4143, 0.9228], ["In", "4e", 0, 0.908, 0.25], ["In", "8f", 0.1626, 0.4207, 0.2494], ["C", "4c", 0.25, 0.25, 0], ["C", "8f", 0.0842, 0.2474, 0.5]], "relaxed_in": "r²SCAN", "before_relaxation": {"source": "a calculated one from the Open Quantum Materials Database", "space_group": "C2/c", "cell": {"a": 9.353, "b": 5.413, "c": 14.461, "beta": 102.39}, "sites": [["Ti", "8f", 0.1099, 0.0798, 0.0819], ["Ti", "8f", 0.2216, 0.0859, 0.4181], ["Mo", "8f", 0.0609, 0.4141, 0.9231], ["In", "4e", 0, 0.9089, 0.25], ["In", "8f", 0.163, 0.42, 0.249], ["C", "4c", 0.25, 0.25, 0], ["C", "8f", 0.0839, 0.2482, 0.5]]}}, "notes_on_the_results": {"notes": ["Through its 3 C, each Ti shares edges with 2 Ti and 1 Mo, and corners with 5 Ti (Ti–C–Ti 93 to 180°) and 4 Mo. Through its 3 C, Mo shares edges with 2 Ti and 1 Mo, and corners with 8 Ti and 1 Mo (Mo–C–Mo 180°). That count leaves out In.", "No lower state came from starting with parallel or opposed spins."]}, "run_times": {"relaxation_and_ground_state": ["The learned potential PET-MAD, first guess at the structure, which DFT may not use (24 atoms): 13 s on 4 vCPUs (AMD EPYC).", "r²SCAN single point, 13 runs: from 10 s (24 atoms, 96 k-points, light settings) to 71 s (48 atoms, 60 k-points, spin-polarised, light settings) on 16 vCPUs (AMD EPYC), summing to 5.3 min.", "r²SCAN relaxation (24 atoms, 120 k-points, 6 steps): 26 s on 16 vCPUs (AMD EPYC).", "r²SCAN single point with band energies (24 atoms, 144 k-points, bands at 164 k-points): 40 s on 16 vCPUs (AMD EPYC).", "Together these used 1.7 vCPU-hours."]}}